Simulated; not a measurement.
{"series": "Core levels of the products of the adsorption of GaMe3 on the bare nonpolar faces of hexagonal semiconductors", "what_changes": "the compound", "about": "These values are gathered from the members' own records, and the series may have further members that aren't given here. A pair of members is compared in the methods that have both. The methods disagree on it if two put it in opposite orders, each by more than any stated margin, and it's otherwise too close to tell if one is within that margin. Signs are counted likewise. A percentage is null where the mean size is within the margin. Agreement between methods doesn't show that they're right.", "quantities": [{"quantity": "Ga 2p3/2 binding energy from the clean face's vacuum level, in eV", "methods_and_checks": ["Plane-wave PAW DFT in VASP 6.6.1, as the difference of total energies with and without a core hole, corrected on a surface for the hole's periodic images. Each functional takes the same structure, which r²SCAN+rVV10 in our DFT code relaxed, mostly from a learned potential's proposal. Each element's binding energies are tied to one measured line, so the functionals' agreement on their size shows little, and it's their changes between members that test them. The runs have a frozen core, and on our test molecules r²SCAN's 2p shifts of Al, Si, P and S were on average 6 to 7% larger than all-electron PySCF's, by up to 0.6 eV, and some metals' were off by as large a share or more. A small shift whose initial- and final-state parts nearly cancel can be off by a larger one. A member with unlike atoms of an element gives the sort that its note names. Unless the quantity names an element, that atom can be of another element from one member to the next, as the one that binds comes first. Outside metals each face has its own zero, its vacuum level, so a change of binding energy between faces includes that of their potentials, and spectra wouldn't show it as it stands. Members can differ in their site and coverage, and their own records have the known errors."], "members": [{"member": "bare 4H-SiC(11-20)", "note": "2p3/2 of Ga in C2H6Ga, bonded to 2 C, and to C of the surface; its sort is unchecked against measurements", "r²SCAN": 1122.66, "HSE06": 1122.68, "PBEsol": 1122.49}, {"member": "bare AlN(10-10)", "note": "2p3/2 of Ga in CH3Ga, bonded to C, and to 2 N and Al of the surface; its sort is unchecked against measurements", "r²SCAN": 1122.98, "HSE06": 1123.03, "PBEsol": 1122.82}, {"member": "bare GaN(10-10)", "note": "2p3/2 of Ga in CH3Ga, bonded to C, and to 2 N and Ga of the surface; its sort is unchecked against measurements", "r²SCAN": 1123.12, "HSE06": 1123.16, "PBEsol": 1122.96}], "agreement": {"margin": 0.1, "all methods": {"on_each_member's_sign": {"agree": 3, "disagree": 0}, "on_each_pair's_order": {"agree": 3, "disagree": 0}}, "HSE06 against r²SCAN": {"on_each_member's_sign": {"agree": 3, "disagree": 0}, "on_each_pair's_order": {"agree": 3, "disagree": 0}, "mean_difference": 0.0367, "mean_absolute_difference_as_percent_of_the_mean_size": 0.0, "mean_absolute_difference_in_changes_between_members_as_percent_of_their_mean_size": 6.5}, "PBEsol against r²SCAN": {"on_each_member's_sign": {"agree": 3, "disagree": 0}, "on_each_pair's_order": {"agree": 3, "disagree": 0}, "mean_difference": -0.163, "mean_absolute_difference_as_percent_of_the_mean_size": 0.0, "mean_absolute_difference_in_changes_between_members_as_percent_of_their_mean_size": 2.2}}}, {"quantity": "shift from free GaMe3's Ga bonded to 3 C, in eV", "methods_and_checks": ["Plane-wave PAW DFT in VASP 6.6.1, as the difference of total energies with and without a core hole, corrected on a surface for the hole's periodic images. Each functional takes the same structure, which r²SCAN+rVV10 in our DFT code relaxed, mostly from a learned potential's proposal. Each element's binding energies are tied to one measured line, so the functionals' agreement on their size shows little, and it's their changes between members that test them. The runs have a frozen core, and on our test molecules r²SCAN's 2p shifts of Al, Si, P and S were on average 6 to 7% larger than all-electron PySCF's, by up to 0.6 eV, and some metals' were off by as large a share or more. A small shift whose initial- and final-state parts nearly cancel can be off by a larger one. A member with unlike atoms of an element gives the sort that its note names. Unless the quantity names an element, that atom can be of another element from one member to the next, as the one that binds comes first. Outside metals each face has its own zero, its vacuum level, so a change of binding energy between faces includes that of their potentials, and spectra wouldn't show it as it stands. Members can differ in their site and coverage, and their own records have the known errors."], "members": [{"member": "bare 4H-SiC(11-20)", "note": "2p3/2 of Ga in C2H6Ga, bonded to 2 C, and to C of the surface; counted from free GaMe3's Ga bonded to 3 C; its sort is unchecked against measurements", "r²SCAN": -0.5, "HSE06": -0.47, "PBEsol": -0.58}, {"member": "bare AlN(10-10)", "note": "2p3/2 of Ga in CH3Ga, bonded to C, and to 2 N and Al of the surface; counted from free GaMe3's Ga bonded to 3 C; its sort is unchecked against measurements", "r²SCAN": -0.18, "HSE06": -0.13, "PBEsol": -0.25}, {"member": "bare GaN(10-10)", "note": "2p3/2 of Ga in CH3Ga, bonded to C, and to 2 N and Ga of the surface; counted from free GaMe3's Ga bonded to 3 C; its sort is unchecked against measurements", "r²SCAN": -0.04, "HSE06": 0.0, "PBEsol": -0.11}], "agreement": {"margin": 0.1, "all methods": {"on_each_member's_sign": {"agree": 2, "disagree": 0, "too_close_to_tell": 1}, "on_each_pair's_order": {"agree": 3, "disagree": 0}}, "HSE06 against r²SCAN": {"on_each_member's_sign": {"agree": 2, "disagree": 0, "too_close_to_tell": 1}, "on_each_pair's_order": {"agree": 3, "disagree": 0}, "mean_difference": 0.04, "mean_absolute_difference_as_percent_of_the_mean_size": 16.7, "mean_absolute_difference_in_changes_between_members_as_percent_of_their_mean_size": 4.3}, "PBEsol against r²SCAN": {"on_each_member's_sign": {"agree": 2, "disagree": 0, "too_close_to_tell": 1}, "on_each_pair's_order": {"agree": 3, "disagree": 0}, "mean_difference": -0.0733, "mean_absolute_difference_as_percent_of_the_mean_size": 30.6, "mean_absolute_difference_in_changes_between_members_as_percent_of_their_mean_size": 2.2}}}, {"quantity": "C 1s binding energy from the clean face's vacuum level, in eV", "methods_and_checks": ["Plane-wave PAW DFT in VASP 6.6.1, as the difference of total energies with and without a core hole, corrected on a surface for the hole's periodic images. Each functional takes the same structure, which r²SCAN+rVV10 in our DFT code relaxed, mostly from a learned potential's proposal. Each element's binding energies are tied to one measured line, so the functionals' agreement on their size shows little, and it's their changes between members that test them. The runs have a frozen core, and on our test molecules r²SCAN's 2p shifts of Al, Si, P and S were on average 6 to 7% larger than all-electron PySCF's, by up to 0.6 eV, and some metals' were off by as large a share or more. A small shift whose initial- and final-state parts nearly cancel can be off by a larger one. A member with unlike atoms of an element gives the sort that its note names. Unless the quantity names an element, that atom can be of another element from one member to the next, as the one that binds comes first. Outside metals each face has its own zero, its vacuum level, so a change of binding energy between faces includes that of their potentials, and spectra wouldn't show it as it stands. Members can differ in their site and coverage, and their own records have the known errors."], "members": [{"member": "bare 4H-SiC(11-20)", "note": "1s of C in CH3, bonded to 3 H, and to Si of the surface; its sort is unchecked against measurements", "r²SCAN": 288.71, "HSE06": 288.71, "PBEsol": 288.77}, {"member": "bare AlN(10-10)", "note": "1s of C in CH3, bonded to 3 H, and to Al of the surface; its sort is unchecked against measurements", "r²SCAN": 287.79, "HSE06": 287.8, "PBEsol": 287.92}, {"member": "bare GaN(10-10)", "note": "1s of C in CH3, bonded to 3 H, and to Ga of the surface; its sort is unchecked against measurements", "r²SCAN": 288.4, "HSE06": 288.36, "PBEsol": 288.5}], "agreement": {"margin": 0.1, "all methods": {"on_each_member's_sign": {"agree": 3, "disagree": 0}, "on_each_pair's_order": {"agree": 3, "disagree": 0}}, "HSE06 against r²SCAN": {"on_each_member's_sign": {"agree": 3, "disagree": 0}, "on_each_pair's_order": {"agree": 3, "disagree": 0}, "mean_difference": -0.01, "mean_absolute_difference_as_percent_of_the_mean_size": 0.0, "mean_absolute_difference_in_changes_between_members_as_percent_of_their_mean_size": 5.4}, "PBEsol against r²SCAN": {"on_each_member's_sign": {"agree": 3, "disagree": 0}, "on_each_pair's_order": {"agree": 3, "disagree": 0}, "mean_difference": 0.0967, "mean_absolute_difference_as_percent_of_the_mean_size": 0.0, "mean_absolute_difference_in_changes_between_members_as_percent_of_their_mean_size": 7.6}}}, {"quantity": "shift from free GaMe3's C bonded to 3 H and Ga, in eV", "methods_and_checks": ["Plane-wave PAW DFT in VASP 6.6.1, as the difference of total energies with and without a core hole, corrected on a surface for the hole's periodic images. Each functional takes the same structure, which r²SCAN+rVV10 in our DFT code relaxed, mostly from a learned potential's proposal. Each element's binding energies are tied to one measured line, so the functionals' agreement on their size shows little, and it's their changes between members that test them. The runs have a frozen core, and on our test molecules r²SCAN's 2p shifts of Al, Si, P and S were on average 6 to 7% larger than all-electron PySCF's, by up to 0.6 eV, and some metals' were off by as large a share or more. A small shift whose initial- and final-state parts nearly cancel can be off by a larger one. A member with unlike atoms of an element gives the sort that its note names. Unless the quantity names an element, that atom can be of another element from one member to the next, as the one that binds comes first. Outside metals each face has its own zero, its vacuum level, so a change of binding energy between faces includes that of their potentials, and spectra wouldn't show it as it stands. Members can differ in their site and coverage, and their own records have the known errors."], "members": [{"member": "bare 4H-SiC(11-20)", "note": "1s of C in CH3, bonded to 3 H, and to Si of the surface; counted from free GaMe3's C bonded to 3 H and Ga; its sort is unchecked against measurements", "r²SCAN": -0.87, "HSE06": -0.89, "PBEsol": -0.9}, {"member": "bare AlN(10-10)", "note": "1s of C in CH3, bonded to 3 H, and to Al of the surface; counted from free GaMe3's C bonded to 3 H and Ga; its sort is unchecked against measurements", "r²SCAN": -1.78, "HSE06": -1.79, "PBEsol": -1.75}, {"member": "bare GaN(10-10)", "note": "1s of C in CH3, bonded to 3 H, and to Ga of the surface; counted from free GaMe3's C bonded to 3 H and Ga; its sort is unchecked against measurements", "r²SCAN": -1.18, "HSE06": -1.24, "PBEsol": -1.17}], "agreement": {"margin": 0.1, "all methods": {"on_each_member's_sign": {"agree": 3, "disagree": 0}, "on_each_pair's_order": {"agree": 3, "disagree": 0}}, "HSE06 against r²SCAN": {"on_each_member's_sign": {"agree": 3, "disagree": 0}, "on_each_pair's_order": {"agree": 3, "disagree": 0}, "mean_difference": -0.03, "mean_absolute_difference_as_percent_of_the_mean_size": 2.3, "mean_absolute_difference_in_changes_between_members_as_percent_of_their_mean_size": 5.5}, "PBEsol against r²SCAN": {"on_each_member's_sign": {"agree": 3, "disagree": 0}, "on_each_pair's_order": {"agree": 3, "disagree": 0}, "mean_difference": 0.00333, "mean_absolute_difference_as_percent_of_the_mean_size": 1.8, "mean_absolute_difference_in_changes_between_members_as_percent_of_their_mean_size": 6.6}}}, {"quantity": "shift from the substrate's own line, of a surface atom that the species has changed, in eV", "methods_and_checks": ["Plane-wave PAW DFT in VASP 6.6.1, as the difference of total energies with and without a core hole, corrected on a surface for the hole's periodic images. Each functional takes the same structure, which r²SCAN+rVV10 in our DFT code relaxed, mostly from a learned potential's proposal. Each element's binding energies are tied to one measured line, so the functionals' agreement on their size shows little, and it's their changes between members that test them. The runs have a frozen core, and on our test molecules r²SCAN's 2p shifts of Al, Si, P and S were on average 6 to 7% larger than all-electron PySCF's, by up to 0.6 eV, and some metals' were off by as large a share or more. A small shift whose initial- and final-state parts nearly cancel can be off by a larger one. A member with unlike atoms of an element gives the sort that its note names. Unless the quantity names an element, that atom can be of another element from one member to the next, as the one that binds comes first. Outside metals each face has its own zero, its vacuum level, so a change of binding energy between faces includes that of their potentials, and spectra wouldn't show it as it stands. Members can differ in their site and coverage, and their own records have the known errors."], "members": [{"member": "bare 4H-SiC(11-20)", "note": "2p3/2 of surface Si bonded to 3 C, and to C of the species; its sort is unchecked against measurements", "r²SCAN": -0.39, "HSE06": -0.4, "PBEsol": -0.38}, {"member": "bare AlN(10-10)", "note": "2p3/2 of surface Al bonded to 3 N, and to C of the species; its sort is unchecked against measurements", "r²SCAN": -0.04, "HSE06": -0.02, "PBEsol": -0.04}, {"member": "bare GaN(10-10)", "note": "2p3/2 of surface Ga bonded to 3 N, and to C of the species; its sort is unchecked against measurements", "r²SCAN": -0.03, "HSE06": -0.03, "PBEsol": -0.03}], "agreement": {"margin": 0.1, "all methods": {"on_each_member's_sign": {"agree": 1, "disagree": 0, "too_close_to_tell": 2}, "on_each_pair's_order": {"agree": 2, "disagree": 0, "too_close_to_tell": 1}}, "HSE06 against r²SCAN": {"on_each_member's_sign": {"agree": 1, "disagree": 0, "too_close_to_tell": 2}, "on_each_pair's_order": {"agree": 2, "disagree": 0, "too_close_to_tell": 1}, "mean_difference": 0.00333, "mean_absolute_difference_as_percent_of_the_mean_size": 6.5, "mean_absolute_difference_in_changes_between_members_as_percent_of_their_mean_size": 8.3}, "PBEsol against r²SCAN": {"on_each_member's_sign": {"agree": 1, "disagree": 0, "too_close_to_tell": 2}, "on_each_pair's_order": {"agree": 2, "disagree": 0, "too_close_to_tell": 1}, "mean_difference": 0.00333, "mean_absolute_difference_as_percent_of_the_mean_size": 2.2, "mean_absolute_difference_in_changes_between_members_as_percent_of_their_mean_size": 2.8}}}]}